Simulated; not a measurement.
{"formula": "YIr2In7", "space_group": "I4/mmm", "property": "relaxed structure and formation energy", "method": {"name": "r²SCAN", "program": "dft", "known_error": "On alloys and other crystals with few anions or none in our tests, it missed measured formation enthalpies by 0.05 eV per atom and volumes by 1.5% on average. Its competing phases and elements may have used any of our builds. Put on one zero, their energies agreed within 0.13 meV per atom in nine of ten, but about one magnetic run in fifty ended in another state."}, "notes": ["A learned potential took the relaxation's first steps, and DFT finished it. No distortion of lower symmetry was looked for, except any that an order of spins or orbitals brings, so the crystal may be unstable against one.", "The values with spin–orbit coupling rest on a further run, with no atom moved. All the others leave it out.", "The hull is built from a list of measured and predicted phases of these elements, in the same method. Most of those were relaxed by a learned potential and then loosely by DFT, which in a few left the potential's cell as it was.", "In our tests the cohesive energies of 22 transition metals missed by 0.4 eV per atom on average, and a compound carries its elements' errors in proportion.", "The states at the Fermi level are averaged over about 0.1 eV.", "A label such as In1 counts that element's sites, in the structure's order.", "The formation energy is relative to hcp Y (ferromagnetic in r²SCAN, unlike the real metal; the moments lower that metal by about 40 meV per Y atom), fcc Ir and tetragonal In.", "Our list of phases has no other structure of this formula, so none was compared."], "structure": {"cell": {"a": 4.562, "c": 21.715}, "sites": [["Y", "2a", 0, 0, 0], ["Ir", "4e", 0, 0, 0.1728], ["In", "2b", 0, 0, 0.5], ["In", "4d", 0, 0.5, 0.25], ["In", "8g", 0, 0.5, 0.1078]], "relaxed_in": "r²SCAN", "before_relaxation": {"source": "a calculated one, made by putting other elements into a structure from the Materials Project or the Crystallography Open Database and relaxing it with the learned potential PET-OMat", "space_group": "I4/mmm", "cell": {"a": 4.615, "c": 21.798}, "sites": [["Y", "2a", 0, 0, 0], ["Ir", "4e", 0, 0, 0.1731], ["In", "2b", 0, 0, 0.5], ["In", "4d", 0, 0.5, 0.25], ["In", "8g", 0, 0.5, 0.1068]]}}, "values": {"formation_energy_eV_per_atom": -0.409, "energy_above_hull_meV_per_atom": 12, "cohesive_energy_eV_per_atom": 3.93, "band_gap_eV": 0.0, "states_at_fermi_level_per_eV_per_atom": 0.47, "unenhanced_sommerfeld_coefficient_mJ_per_K2_per_mol_of_atoms": 1.11, "density_g_per_cm3": 9.38, "volume_Å3_per_atom": 22.6, "magnetic_order": "none", "formation_energy_with_spin_orbit_eV_per_atom": -0.408, "band_gap_with_spin_orbit_eV": 0.0, "states_at_fermi_level_with_spin_orbit_per_eV_per_atom": 0.47, "dimensions_of_bonding": 3, "is_polar": false, "nearest_neighbours_Å": {"Ir–In": 2.68, "Y–In": 3.23}, "neighbours": {"Y": "12 In (4 at 3.23 and 8 at 3.27 Å)", "Ir": "8 In (4 at 2.68 and 4 at 2.83 Å) [cube]", "In1": "4 Y at 3.23 Å and 8 In at 3.27 Å [cuboctahedron]", "In2": "4 Ir at 2.83 Å and 6 In (2 at 3.09 and 4 at 3.23 Å)", "In3": "2 Ir at 2.68 Å (116° apart), 7 In (1 at 3.09, 4 at 3.23 and 2 at 3.27 Å) and 2 Y at 3.27 Å"}, "shortest_distances_of_other_pairs_Å": {"Y–Ir": 3.75}, "lowest_mixture_of_other_formulas": [{"formula": "YIrIn5", "space_group": "P4/mmm", "share_of_atoms": 0.544, "formation_energy_eV_per_atom": -0.482, "structure_is_by_analogy": true}, {"formula": "Y2Ir7In16", "space_group": "Cmmm", "share_of_atoms": 0.278, "formation_energy_eV_per_atom": -0.401, "structure_is_by_analogy": true}, {"formula": "IrIn3", "space_group": "Pnma", "share_of_atoms": 0.178, "formation_energy_eV_per_atom": -0.269, "structure_is_from": "the Materials Project"}], "energy_above_that_mixture_meV_per_atom": 12}, "notes_on_the_results": {"notes": ["No lower state came from starting with parallel or opposed spins."]}, "run_times": {"relaxation_and_ground_state": ["r²SCAN single point, 10 runs: from 9 s (10 atoms, 144 k-points, light settings) to 38 s (20 atoms, 72 k-points, spin-polarised, light settings) on 4 vCPUs (AMD EPYC), summing to 3.0 min.", "r²SCAN single point, 2 runs (20 atoms, spin-polarised, light settings): 13 s (72 k-points) and 19 s (100 k-points) on 16 vCPUs (AMD EPYC).", "r²SCAN relaxation (10 atoms, 243 k-points, 4 steps): 6 s on 16 vCPUs (AMD EPYC).", "r²SCAN single point with band energies (10 atoms, 243 k-points, bands at 127 k-points): 12 s on 16 vCPUs (AMD EPYC).", "r²SCAN single point with density of states (10 atoms, 147 k-points, 1,176-point k-mesh for the density of states): 10 s on 16 vCPUs (AMD EPYC).", "r²SCAN+SOC single point with density of states (10 atoms, 147 k-points, 1,176-point k-mesh for the density of states): 26 s on 16 vCPUs (AMD EPYC).", "Together these used 35 vCPU-minutes."]}}